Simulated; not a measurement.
{"formula": "Sr2Pd6BP", "space_group": "R-3m", "property": "relaxed structure and formation energy", "method": {"name": "r²SCAN", "program": "dft", "known_error": "On alloys and other crystals with few anions or none in our tests, it missed measured formation enthalpies by 0.05 eV per atom and volumes by 1.5% on average. Its competing phases and elements may have used any of our builds. Put on one zero, their energies agreed within 0.13 meV per atom in nine of ten, but about one magnetic run in fifty ended in another state."}, "notes": ["A learned potential took the relaxation's first steps, and DFT finished it. No distortion of lower symmetry was looked for, except any that an order of spins or orbitals brings, so the crystal may be unstable against one.", "The hull is built from a list of measured and predicted phases of these elements, in the same method. Most of those were relaxed by a learned potential and then loosely by DFT, which in a few left the potential's cell as it was.", "In our tests the cohesive energies of 22 transition metals missed by 0.4 eV per atom on average, and a compound carries its elements' errors in proportion.", "The states at the Fermi level are averaged over about 0.1 eV.", "Our list of phases has no other structure of this formula, so none was compared."], "values": {"formation_energy_eV_per_atom": -0.675, "energy_above_hull_meV_per_atom": 42, "cohesive_energy_eV_per_atom": 4.45, "band_gap_eV": 0.0, "states_at_fermi_level_per_eV_per_atom": 0.47, "unenhanced_sommerfeld_coefficient_mJ_per_K2_per_mol_of_atoms": 1.1, "density_g_per_cm3": 7.91, "volume_Å3_per_atom": 17.95, "magnetic_order": "none", "dimensions_of_bonding": 3, "is_polar": false, "nearest_neighbours_Å": {"Pd–B": 2.12, "Pd–P": 2.45, "Sr–Pd": 3.1}, "neighbours": {"Sr": "12 Pd (6 at 3.10, 3 at 3.36 and 3 at 3.42 Å)", "Pd": "1 B at 2.12 Å, 1 P at 2.45 Å (B–Pd–P 162°), 6 Pd (2 at 2.80, 2 at 2.83 and 2 at 3.15 Å) and 4 Sr (2 at 3.10, 1 at 3.36 and 1 at 3.42 Å)", "B": "6 Pd at 2.12 Å [BPd₆ octahedron, angles 84 to 96°]", "P": "6 Pd at 2.45 Å"}, "shortest_distances_of_other_pairs_Å": {"Sr–Sr": 3.96}, "lowest_mixture_of_other_formulas": [{"formula": "SrPd3P", "space_group": "I4_1md", "share_of_atoms": 0.5, "formation_energy_eV_per_atom": -0.86, "structure_is_from": "OQMD"}, {"formula": "SrPd4B", "space_group": "Pnma", "share_of_atoms": 0.343, "formation_energy_eV_per_atom": -0.554, "structure_is_from": "the Materials Project"}, {"formula": "SrPd2", "space_group": "Fd-3m", "share_of_atoms": 0.107, "formation_energy_eV_per_atom": -0.661, "structure_is_from": "the Materials Project"}, {"formula": "SrB6", "space_group": "Pm-3m", "share_of_atoms": 0.05, "formation_energy_eV_per_atom": -0.527, "structure_is_from": "the Materials Project"}], "energy_above_that_mixture_meV_per_atom": 42}, "structure": {"cell": {"a": 5.955, "c": 17.533}, "sites": [["Sr", "6c", 0, 0, 0.223], ["Pd", "18h", 0.1568, 0.8432, 0.605], ["B", "3a", 0, 0, 0], ["P", "3b", 0, 0, 0.5]], "relaxed_in": "r²SCAN", "before_relaxation": {"source": "a calculated one from the Alexandria database", "space_group": "R-3m", "cell": {"a": 6.021, "c": 17.577}, "sites": [["Sr", "6c", 0, 0, 0.2241], ["Pd", "18h", 0.1573, 0.8427, 0.6043], ["B", "3a", 0, 0, 0], ["P", "3b", 0, 0, 0.5]]}}, "notes_on_the_results": {"notes": ["The formation energy is relative to fcc Sr (ferromagnetic in r²SCAN, unlike the real metal; the moments lower that metal by about 8 meV per Sr atom), fcc Pd (ferromagnetic in r²SCAN, unlike the real metal; the moments lower that metal by about 10 meV per Pd atom), α-rhombohedral B and black P (measured enthalpies usually start from red P or else from white P, which lies higher).", "No lower state came from starting with parallel spins."]}, "run_times": {"relaxation_and_ground_state": ["The learned potential PET-MAD, first guess at the structure, which DFT may not use (10 atoms): 12 s on 4 vCPUs (AMD EPYC).", "r²SCAN single point, 5 runs (10 atoms): from 8 s (200 k-points, light settings) to 15 s (675 k-points) on 4 vCPUs (AMD EPYC), summing to 57 s.", "r²SCAN relaxation (10 atoms, 245 k-points, 6 steps): 7 s on 16 vCPUs (AMD EPYC).", "r²SCAN single point with band energies (10 atoms, 320 k-points, bands at 162 k-points): 10 s on 16 vCPUs (AMD EPYC).", "Together these used 9.1 vCPU-minutes."]}}